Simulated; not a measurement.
{"formula": "PTe2O7", "space_group": "Pca2_1", "property": "electric field gradients and quadrupole couplings", "method": {"name": "r²SCAN", "program": "dft", "known_error": "In our tests on 74 crystals, none a known magnet or with a U, 83 quadrupole couplings lay typically 10% from the measured ones, but small ones can be far off, and in four salts with nearly degenerate d orbitals Fe's Mössbauer splittings were mostly 1.6 to 3 times too large."}, "notes": ["The gradients are for atoms at rest. Vzz is the tensor's principal value of largest size. A coupling is the size of eQVzz/h, for the isotope's tabulated quadrupole moment Q (Stone, IAEA, INDC(NDS)-0833, 2021). A site's number counts its element's sites in the structure's order.", "Spin–orbit coupling is left out, which can move the gradients at and beside Te. In our tests it moved some heavy elements' by next to nothing, and Bi's in Bi₂Se₃ by over half.", "The gradients are those of the magnetic state, whose order, uneven filling of the orbitals or slight distortion can give a site a gradient or an asymmetry that the structure's symmetry forbids. Where it makes a site's atoms differ, the largest is given. An NQR line leaves out the hyperfine field of that order, which would split it.", "The remaining notes are on the crystal's structure and ground state.", "r²SCAN can choose the wrong magnetic order, or give one to a crystal that really has none."], "caution": "Some of these results are doubtful; see the notes after them.", "structure": {"cell": {"a": 9.124, "b": 7.121, "c": 8.548}, "sites": [["P", "4a", 0.0605, 0.0402, 0], ["Te", "4a", 0.1518, 0.2771, 0.3081], ["Te", "4a", 0.1938, 0.6414, 0.6065], ["O", "4a", 0.0014, 0.5955, 0.6821], ["O", "4a", 0.0623, 0.835, 0.9442], ["O", "4a", 0.0988, 0.8912, 0.5044], ["O", "4a", 0.1304, 0.0433, 0.1672], ["O", "4a", 0.1458, 0.1689, 0.887], ["O", "4a", 0.1703, 0.5453, 0.3996], ["O", "4a", 0.2208, 0.3682, 0.6516]], "relaxed_in": "r²SCAN", "starting_structure": "a calculated one from the Alexandria database"}, "values": {"sites": {"P": {"Vzz_1e21_V_per_m2": 1.5, "asymmetry": 0.79}, "Te1": {"Vzz_1e21_V_per_m2": -31.4, "asymmetry": 0.21}, "Te2": {"Vzz_1e21_V_per_m2": -44.4, "asymmetry": 0.3}, "O1": {"Vzz_1e21_V_per_m2": 13.9, "asymmetry": 0.59, "Vzz_axis": "at 20° to its shortest bond (to Te)", "isotope": "17O", "quadrupole_coupling_size_MHz": 8.62, "highest_NQR_line_MHz": 2.44}, "O2": {"Vzz_1e21_V_per_m2": -8.85, "asymmetry": 0.9, "Vzz_axis": "at 90° to its shortest bond (to P)", "isotope": "17O", "quadrupole_coupling_size_MHz": 5.48, "highest_NQR_line_MHz": 1.47}, "O3": {"Vzz_1e21_V_per_m2": 10.0, "asymmetry": 0.35, "Vzz_axis": "at 16° to its shortest bond (to P)", "isotope": "17O", "quadrupole_coupling_size_MHz": 6.21, "highest_NQR_line_MHz": 1.82}, "O4": {"Vzz_1e21_V_per_m2": 12.2, "asymmetry": 0.62, "Vzz_axis": "at 28° to its shortest bond (to P)", "isotope": "17O", "quadrupole_coupling_size_MHz": 7.52, "highest_NQR_line_MHz": 2.12}, "O5": {"Vzz_1e21_V_per_m2": 12.1, "asymmetry": 0.45, "Vzz_axis": "at 22° to its shortest bond (to P)", "isotope": "17O", "quadrupole_coupling_size_MHz": 7.48, "highest_NQR_line_MHz": 2.17}, "O6": {"Vzz_1e21_V_per_m2": 13.1, "asymmetry": 0.65, "Vzz_axis": "at 27° to its shortest bond (to Te)", "isotope": "17O", "quadrupole_coupling_size_MHz": 8.09, "highest_NQR_line_MHz": 2.27}, "O7": {"Vzz_1e21_V_per_m2": 12.7, "asymmetry": 0.79, "Vzz_axis": "at 20° to its shortest bond (to Te)", "isotope": "17O", "quadrupole_coupling_size_MHz": 7.86, "highest_NQR_line_MHz": 2.15}}}, "ground_state": {"method": "r²SCAN", "program": "dft", "energy_above_hull_meV_per_atom": 100, "magnetic_order": "antiferromagnetic"}, "notes_on_the_results": {"notes": ["By Löwdin's projections, O1's p orbital along the axis of Vzz holds 1.43 electrons, and the two across it 1.81 each on average; O6's p orbital along the axis of Vzz holds 1.43 electrons, and the two across it 1.78 each on average; O7's p orbital along the axis of Vzz holds 1.45 electrons, and the two across it 1.79 each on average. These counts move charge from anions to cations, so they compare only between sites with like neighbours, and to about 0.03 electron. In our tests such counts followed large changes of a gradient, but not always those of about 10%.", "Where the asymmetry is near 1, Vzz's sign and axis say little.", "The remaining notes are on the crystal's structure and ground state.", "In r²SCAN, a gap as narrow as this crystal's is often half the real one, or less.", "By the formula's charges, its Te has a partly filled s shell, so in the real crystal those ions may split into two valences, and have no moments. In our tests the lowest forms of BaBiO₃, SrBiO₃ and BiO₂ had two Bi sites and no moments."]}, "run_times": {"this_property": ["r²SCAN single point with electric field gradients (40 atoms, 72 k-points, spin-polarised): 91 s on 16 vCPUs (AMD EPYC).", "r²SCAN single point (40 atoms, 72 k-points, spin-polarised): 1.8 min on 16 vCPUs (AMD EPYC).", "Together these used 53 vCPU-minutes."]}}